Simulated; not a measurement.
{"title": "On Ir(111) with an adatom, one Ir atom takes 2 acac", "sort": "ligands on a metal's adatom", "process": "A model of a step in thermal atomic layer etching. Materials and reagents are varied systematically, so this pair needn't be a known or workable etch.", "surface": "Ir(111) with an adatom. The reacting atom is the added Ir. It starts with 3 Ir as neighbours.", "notation": "Each energy is that of its equation's right side less the left, so it's negative where energy is released. What isn't in square brackets is a gas. acac is acetylacetonate.", "series": [{"series": "On metals with an adatom, a metal atom takes 2 acac", "what_changes": "the surface", "here": "Ir(111) with an adatom"}, {"series": "On a face-centred cubic metal's (111) face with an adatom, a metal atom takes 2 acac", "what_changes": "the metal", "here": "Ir"}, {"series": "On Ir(111) with an adatom, one Ir atom takes 2 of an anionic ligand", "what_changes": "the ligand", "here": "acac"}, {"series": "On Ir(111) with an adatom, one Ir atom takes one acac after another", "what_changes": "their number", "here": 2}], "method": {"slab": "The slab was cut from the crystal at r²SCAN+rVV10's lattice, with 3 atomic layers, of which the lowest is held at the bulk's places. One further atom sits where the crystal would go on. For this record DFT relaxed all but the 25 held atoms of the slab's 76 (Ir₇₆), in a periodic cell of 13.55 by 13.55 Å at 60° (1.59 nm²) that is 25 Å high.", "dft": "Plane-wave PAW DFT in our DFT code, with a cutoff of 570 eV (around which the plane waves fade out), a 3×3 mesh of k-points centred on Γ, Gaussian smearing of 0.1 eV and a dipole correction. Each gas is one molecule in a box, at the same cutoff. Structures were converged on r²SCAN+rVV10's own forces, to 0.03 eV/Å unless a doubt says otherwise, by our optimiser, in which a learned potential only chooses the next point. Each energy is then a single point with a search for lower electronic states, magnetic ones included. The values in rev-vdW-DF2 and RPBE are such single points on r²SCAN+rVV10's structures, and not those methods' own minima or saddles. RPBE has no dispersion term, so can put a state that dispersion binds, as it does a large adsorbed molecule, far too high. The values on a finer k-mesh are single points on the same structures.", "search": "Each changed surface was searched with the potential PET-MAD-S 1.6, learned from r²SCAN without spin, with D3(BJ) added, in 144 relaxations from random starts, short hot dynamics and ligands placed anew. The lowest forms were then annealed and ranked again by a second learned potential, for further starts. Only forms in which every ligand is whole and bonded to the reacting atom, and no other metal atom has moved by over 1.6 Å, were counted. Each ligand also had to be no more than 0.3 Å further from the adatom than from the terrace. More starts were then made from these states' forms and their relatives' (with other ligands, or more or fewer, on this slab or a like one), and most were first relaxed and ranked with a second learned potential. Such a start led DFT to the given form of [the surface with 2 acac on its Ir atom]. This record's counts and times leave out that ranking, and the starts that weren't kept. Molecules' shapes and spins were searched with the learned potential OrbMol-v2. DFT relaxed the lowest one or few of each, and its own lowest is given. A lower form may exist.", "crystal": "The bulk crystal is Ir in the space group Fm-3m, relaxed in r²SCAN+rVV10, with a 21×21×21 mesh of k-points."}, "known_errors": ["This sort of step hasn't been checked against measurements on surfaces.", "A search with twice the effort and another seed led DFT to a form of one of the changed surfaces over 0.1 eV lower in 11 of 46 repeated cases (by up to 1.33 eV). Those repeats were made without any deeper search. On halides, slabs with 1.5 to 2.1 times the atoms changed 12 cases' energies by 0.076 eV on average (2.1% of their mean size), and by at most 0.22. VASP, on the same structures and where it found the same total moments, changed 26 cases' energies by 0.035 eV on average (1.3% of their mean size), and by at most 0.18. A finer k-mesh changed 24 cases' energies by 0.007 eV on average (0.2% of their mean size), and by at most 0.08.", "Molecules and crystals passed our check of the changes between like cases, against measured or tabulated enthalpies, which include the vibrations that these energies lack. r²SCAN+rVV10's mean errors, with their shares of the enthalpies' mean size, were 0.17 eV (5%) for 19 sublimations of halides, 0.10 eV (9%) for 13 gaseous dimers and adducts, 0.31 eV (33%) for 9 gas reactions that each exchange two to four F for Cl (half of it from InF₃ alone) and 0.33 eV (35%) for 4 reactions that form gaseous acetylacetonates. In the first two groups its values mostly lie above the enthalpies. On r²SCAN+rVV10's structures the four shares were 4, 8, 50 and 52% in HSE06-D3(BJ); 11, 10, 39 and 46% in rev-vdW-DF2; 43, 42, 41 and 53% in RPBE; 4, 5, 35 and 24% in ωB97M-V.", "Energies are electronic ones, extrapolated to no smearing, with no zero-point, thermal or entropy terms and no spin–orbit coupling. They hold for this slab and coverage, and the slab's size wasn't varied for this case.", "These are differences between minima. No barrier was calculated, nor any decomposition of the ligands, and each gas is the one written molecule, though some would condense or form larger ones."], "values": [{"quantity": "energy to take up the last ligand from its acid", "definition": "[the surface with 1 acac on its Ir atom] + Hacac → [the surface with 2 acac on its Ir atom] + 0.5 H₂", "eV": {"r²SCAN+rVV10": -1.63, "rev-vdW-DF2": -1.16, "RPBE": 1.13, "r²SCAN+rVV10 on a finer k-mesh": -1.64}, "agreement": "The 2 methods with dispersion agree on the sign, and span 0.47 eV, or 29% of r²SCAN+rVV10's value. RPBE, without dispersion, has the opposite sign to r²SCAN+rVV10."}, {"quantity": "energy for the atom to leave with its ligands", "definition": "[the surface with 2 acac on its Ir atom] → [the surface without its Ir atom] + Ir(acac)₂", "eV": {"r²SCAN+rVV10": 4.26, "rev-vdW-DF2": 3.64, "RPBE": 0.75, "r²SCAN+rVV10 on a finer k-mesh": 4.25}, "agreement": "The 2 methods with dispersion agree on the sign, and span 0.62 eV, or 15% of r²SCAN+rVV10's value. RPBE, without dispersion, has the same sign as r²SCAN+rVV10."}, {"quantity": "energy of the whole removal from this site", "definition": "[the starting surface] + 2 Hacac → [the surface without its Ir atom] + Ir(acac)₂ + H₂", "eV": {"r²SCAN+rVV10": 0.61, "rev-vdW-DF2": 0.76, "RPBE": 0.81, "r²SCAN+rVV10 on a finer k-mesh": 0.62}, "agreement": "The 2 methods with dispersion agree on the sign, and span 0.15 eV, or 25% of r²SCAN+rVV10's value. RPBE, without dispersion, has the same sign as r²SCAN+rVV10."}, {"quantity": "energy of the whole removal from the bulk crystal", "definition": "[one Ir atom's share of the bulk crystal] + 2 Hacac → Ir(acac)₂ + H₂", "eV": {"r²SCAN+rVV10": 2.75, "rev-vdW-DF2": 2.74, "RPBE": 2.6}, "agreement": "The 2 methods with dispersion agree on the sign, and span 0.01 eV, or 0% of r²SCAN+rVV10's value. RPBE, without dispersion, has the same sign as r²SCAN+rVV10."}], "notes": ["In rev-vdW-DF2 the atoms' moments differ much from r²SCAN+rVV10's in the starting surface.", "In RPBE the atoms' moments differ much from r²SCAN+rVV10's in the starting surface."], "states": {"about": "All of these are r²SCAN+rVV10's, unless a key names another method. An atom's number is its place in the cell, and a bonded neighbour is any atom within about 1.3 times the sum of the covalent radii. Atoms' moments are Hirshfeld's. Where a molecule has no bound empty level, its LUMO is a state of its box. A d band's centre is taken from 10 eV below the Fermi level to 5 eV above. The dipole is the whole cell's, and is positive where its positive end is on top. Numbers differ from state to state. Positions are those of the reacting atom, its ligands and their bonded neighbours, or of the atoms around a vacancy, with the vacuum along +z.", "each": [{"state": "the starting surface", "formula": "Ir₇₆", "bonded_neighbours_Å": {"Ir76": "Ir64 2.47, Ir63 2.47, Ir68 2.47"}, "bonds_that_tie_it_to_the_surface_Å": {"Ir76": [2.47, 2.47, 2.47]}, "bader_charges_e": {"Ir76": -0.07}, "moments_muB": {"cell": 1.5, "Ir76": 0.87}, "work_function_eV": 5.13, "d_band_centres_from_the_fermi_level_eV": {"Ir76": -1.83}, "dipole_e_Å": 0.3, "positions_Å": "Ir63 8.08 4.66 10.39; Ir64 10.90 4.66 10.39; Ir68 9.49 7.10 10.39; Ir76 9.49 5.48 12.26"}, {"state": "the surface with 1 acac on its Ir atom", "formula": "Ir₇₆C₅H₇O₂", "other_starts_relaxed_by_dft_lie_higher_by_eV": [0.0, 0.07], "bonded_neighbours_Å": {"Ir76": "O83 2.01, O77 2.04, Ir63 2.45, Ir67 2.46, Ir68 2.53"}, "bonds_that_tie_it_to_the_surface_Å": {"Ir76": [2.45, 2.46, 2.53]}, "ligands'_bonds_to_metal_atoms_Å": ["acac: O77–Ir76 2.04, O83–Ir76 2.01"], "rise_from_its_starting_place_Å": -0.06, "bader_charges_e": {"Ir76": 0.54, "O77": -1.14, "O83": -1.13, "sum over the ligands": -0.46}, "work_function_eV": 4.27, "d_band_centres_from_the_fermi_level_eV": {"Ir76": -2.17}, "dipole_e_Å": 1.05}, {"state": "the surface with 2 acac on its Ir atom", "formula": "Ir₇₆C₁₀H₁₄O₄", "other_starts_relaxed_by_dft_lie_higher_by_eV": [0.15, 0.18, 0.19, 0.38], "bonded_neighbours_Å": {"Ir76": "O97 2.01, O91 2.02, O77 2.03, Ir63 2.48, Ir64 2.59"}, "bonds_that_tie_it_to_the_surface_Å": {"Ir76": [2.48, 2.59]}, "ligands'_bonds_to_metal_atoms_Å": ["acac: O77–Ir59 2.09, O77–Ir76 2.03, C78–Ir58 2.16, C80–Ir54 2.09, O83–Ir55 2.12", "acac: O91–Ir68 2.30, O91–Ir76 2.02, O97–Ir76 2.01"], "rise_from_its_starting_place_Å": 0.22, "bader_charges_e": {"Ir76": 0.76, "O77": -0.99, "O83": -1.14, "O91": -1.14, "O97": -1.14, "sum over the ligands": -1.29}, "work_function_eV": 3.74, "d_band_centres_from_the_fermi_level_eV": {"Ir76": -1.79}, "dipole_e_Å": 1.53, "positions_Å": "Ir54 8.12 -0.02 10.36; Ir55 10.83 0.00 10.38; Ir58 6.83 2.32 10.45; Ir59 9.52 2.37 10.28; Ir63 8.08 4.77 10.34; Ir64 10.86 4.72 10.38; Ir68 9.50 7.09 10.34; Ir76 9.35 4.62 12.47; O77 9.10 2.61 12.32; C78 7.79 1.99 12.36; C79 6.94 2.51 13.50; C80 8.12 0.48 12.39; C81 9.43 0.22 13.06; C82 9.47 0.18 14.55; O83 10.52 0.05 12.48; H84 5.99 1.97 13.51; H85 7.45 2.38 14.47; H86 6.73 3.57 13.37; H87 7.33 -0.05 12.93; H88 10.45 -0.12 14.91; H89 9.23 1.19 14.92; H90 8.70 -0.49 14.93; O91 9.54 6.62 12.59; C92 9.52 7.31 13.68; C93 9.61 8.78 13.54; C94 9.42 6.73 14.95; C95 9.30 5.39 15.29; C96 9.21 4.98 16.73; O97 9.26 4.40 14.47; H98 9.64 9.28 14.51; H99 10.50 9.05 12.96; H100 8.76 9.15 12.96; H101 9.43 7.43 15.78; H102 8.26 4.46 16.89; H103 10.01 4.27 16.96; H104 9.27 5.83 17.40"}, {"state": "Hacac", "formula": "C₅H₈O₂", "bonded_neighbours_Å": {"H1": "O8 1.03"}, "bader_charges_e": {"H1": 0.65, "O8": -1.2}}, {"state": "H₂", "formula": "H₂", "bonded_neighbours_Å": {"H1": "H2 0.74"}, "bader_charges_e": {"H1": 0.0, "H2": 0.0}}, {"state": "the surface without its Ir atom", "formula": "Ir₇₅", "work_function_eV": 5.44, "dipole_e_Å": 0.0}, {"state": "Ir(acac)₂", "formula": "IrC₁₀H₁₄O₄", "bonded_neighbours_Å": {"Ir1": "O2 1.96, O22 1.96, O16 1.96, O8 1.96"}, "bader_charges_e": {"Ir1": 1.14, "O2": -1.13, "O8": -1.13, "O16": -1.13, "O22": -1.13}, "moments_muB": {"molecule": 1.0, "Ir1": 0.8}, "homo_lumo_gap_eV": {"r²SCAN+rVV10": 1.07}, "positions_Å": "Ir1 11.02 9.00 10.50; O2 11.32 9.86 8.76; C3 12.42 9.78 8.10; C4 12.41 10.52 6.80; C5 13.56 9.09 8.51; C6 13.71 8.36 9.69; C7 15.01 7.67 10.00; O8 12.81 8.22 10.60; H9 11.59 10.15 6.18; H10 13.35 10.42 6.26; H11 12.21 11.58 6.99; H12 14.42 9.12 7.84; H13 14.82 6.60 10.16; H14 15.42 8.06 10.93; H15 15.74 7.79 9.20; O16 9.22 9.78 10.40; C17 8.31 9.63 11.30; C18 7.03 10.33 11.00; C19 8.46 8.90 12.48; C20 9.61 8.21 12.89; C21 9.62 7.47 14.19; O22 10.71 8.14 12.24; H23 6.65 10.01 10.03; H24 6.27 10.15 11.76; H25 7.21 11.41 10.93; H26 7.61 8.87 13.15; H27 9.84 6.41 14.01; H28 10.42 7.85 14.82; H29 8.67 7.55 14.72"}]}, "run_times": ["r²SCAN+rVV10 relaxation in our DFT code, with the learned potential PET-MAD choosing the steps, 9 runs (76 to 104 atoms): 741 to 2,395 s each on 32 vCPUs (AMD EPYC, AMD EPYC 9755, Intel Xeon).", "r²SCAN+rVV10 single point in our DFT code, with a search for lower electronic states, 10 runs (76 to 104 atoms): 895 to 2,318 s each on 32 vCPUs (AMD EPYC, AMD EPYC 9755, Intel Xeon).", "rev-vdW-DF2 single point in our DFT code, with a search for lower electronic states, 3 runs (76 to 104 atoms): 322 to 665 s each on 32 vCPUs (AMD EPYC, AMD EPYC 9755).", "RPBE single point in our DFT code, with a search for lower electronic states (76 atoms): 606 s on 32 vCPUs (Intel Xeon).", "a run of our DFT code that needed more memory (76 atoms): 1,378 s on 60 vCPUs (Intel Xeon).", "search for low forms with the learned potential PET-MAD and D3(BJ), 3 runs (75 to 104 atoms): 1,836 to 2,509 s each on 16 vCPUs (AMD EPYC).", "anneals by molecular dynamics, and relaxations with a learned potential, and not DFT, 3 runs (75 to 104 atoms): 46 to 124 s each on one shared H100.", "a run of our DFT code that needed more memory, 2 runs (90 to 104 atoms): 2,090 to 2,147 s each on 16 vCPUs (AMD EPYC 9755, Intel Xeon).", "RPBE single point in our DFT code, with a search for lower electronic states, 3 runs (75 to 104 atoms): 680 to 1,715 s each on 16 vCPUs (AMD EPYC, AMD EPYC 9755, Intel Xeon).", "r²SCAN+rVV10 single point in our DFT code, with a search for lower electronic states, 3 runs (75 to 104 atoms): 1,580 to 1,734 s each on 60 vCPUs (AMD EPYC, Intel Xeon).", "search for a molecule's low forms with the learned potential OrbMol-v2, 3 runs (2 to 29 atoms): 16 to 298 s each on 8 vCPUs (AMD EPYC).", "r²SCAN+rVV10 relaxation of a molecule in our DFT code, with the learned potential OrbMol-v2 choosing the steps, 3 runs (2 to 29 atoms): 10 to 471 s each on 16 vCPUs (AMD EPYC).", "r²SCAN+rVV10 single point of a molecule in our DFT code, with a search for lower electronic states, 4 runs (2 to 15 atoms): 37 to 81 s each on 8 vCPUs (AMD EPYC).", "rev-vdW-DF2 single point of a molecule in our DFT code, with a search for lower electronic states, 2 runs (2 to 15 atoms): 16 to 30 s each on 8 vCPUs (AMD EPYC).", "RPBE single point of a molecule in our DFT code, with a search for lower electronic states, 2 runs (2 to 15 atoms): 8 to 18 s each on 8 vCPUs (AMD EPYC).", "r²SCAN+rVV10 relaxation in our DFT code, with the learned potential PET-MAD choosing the steps (75 atoms): 229 s on 16 vCPUs (AMD EPYC).", "r²SCAN+rVV10 single point in our DFT code, with a search for lower electronic states (75 atoms): 2,100 s on 16 vCPUs (AMD EPYC).", "rev-vdW-DF2 single point in our DFT code, with a search for lower electronic states (75 atoms): 923 s on 16 vCPUs (AMD EPYC).", "r²SCAN+rVV10 single point of a molecule in our DFT code, with a search for lower electronic states, 2 runs (29 atoms): 202 to 226 s each on 16 vCPUs (AMD EPYC, Intel Xeon).", "rev-vdW-DF2 single point of a molecule in our DFT code, with a search for lower electronic states (29 atoms): 111 s on 16 vCPUs (AMD EPYC).", "RPBE single point of a molecule in our DFT code, with a search for lower electronic states (29 atoms): 60 s on 16 vCPUs (AMD EPYC).", "r²SCAN+rVV10 single point of the bulk crystal in our DFT code, with a search for lower electronic states (1 atoms): 9 s on 16 vCPUs (AMD EPYC).", "rev-vdW-DF2 single point of the bulk crystal in our DFT code, with a search for lower electronic states (1 atoms): 8 s on 16 vCPUs (AMD EPYC).", "RPBE single point of the bulk crystal in our DFT code, with a search for lower electronic states (1 atoms): 6 s on 16 vCPUs (AMD EPYC)."]}